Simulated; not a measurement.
{"formula": "C24H10Cr2F4O10P2", "space_group": "P-1", "property": "electric field gradients and quadrupole couplings", "method": {"name": "r²SCAN+rVV10", "program": "dft", "known_error": "In our tests on 74 crystals, 83 quadrupole couplings of various elements lay typically 10% from the measured ones, and within 25% four times in five, though small ones can be far off."}, "notes": ["The gradients are for atoms at rest. Vzz is the tensor's principal value of largest size. A coupling is the size of eQVzz/h, for the isotope's tabulated quadrupole moment Q (Stone, IAEA, INDC(NDS)-0833, 2021). A site's number counts its element's sites in the structure's order.", "Our tests had no ²H. Where water or a CH₃, NH₃ or NH₄ group turns, a measured coupling is an average, and can be far smaller.", "The remaining notes are on the crystal's structure and ground state.", "In a crystal of molecules, the gap in r²SCAN+rVV10 was typically 35 to 45% narrower than by G₀W₀ in our tests."], "caution": "Some of these results are doubtful; see the notes after them.", "values": {"sites": {"Cr": {"Vzz_1e21_V_per_m2": 3.39, "asymmetry": 0.11, "isotope": "53Cr", "quadrupole_coupling_size_MHz": 12.3, "highest_NQR_line_MHz": 6.16}, "H1": {"Vzz_1e21_V_per_m2": 2.91, "asymmetry": 0.06, "isotope": "2H", "quadrupole_coupling_size_MHz": 0.201, "highest_NQR_line_MHz": 0.153}, "H2": {"Vzz_1e21_V_per_m2": 2.93, "asymmetry": 0.08, "isotope": "2H", "quadrupole_coupling_size_MHz": 0.203, "highest_NQR_line_MHz": 0.156}, "H3": {"Vzz_1e21_V_per_m2": 2.89, "asymmetry": 0.05, "isotope": "2H", "quadrupole_coupling_size_MHz": 0.199, "highest_NQR_line_MHz": 0.152}, "H4": {"Vzz_1e21_V_per_m2": 2.88, "asymmetry": 0.06, "isotope": "2H", "quadrupole_coupling_size_MHz": 0.199, "highest_NQR_line_MHz": 0.152}, "H5": {"Vzz_1e21_V_per_m2": 2.87, "asymmetry": 0.08, "isotope": "2H", "quadrupole_coupling_size_MHz": 0.198, "highest_NQR_line_MHz": 0.153}, "C1": {"Vzz_1e21_V_per_m2": -6.95, "asymmetry": 0.03}, "C2": {"Vzz_1e21_V_per_m2": -6.67, "asymmetry": 0.01}, "C3": {"Vzz_1e21_V_per_m2": -6.88, "asymmetry": 0.04}, "C4": {"Vzz_1e21_V_per_m2": 3.1, "asymmetry": 0.1}, "C5": {"Vzz_1e21_V_per_m2": 3.04, "asymmetry": 0.29}, "C6": {"Vzz_1e21_V_per_m2": 3.36, "asymmetry": 0.11}, "C7": {"Vzz_1e21_V_per_m2": -6.91, "asymmetry": 0.03}, "C8": {"Vzz_1e21_V_per_m2": -1.93, "asymmetry": 0.38}, "C9": {"Vzz_1e21_V_per_m2": -6.9, "asymmetry": 0.05}, "C10": {"Vzz_1e21_V_per_m2": 3.21, "asymmetry": 0.08}, "C11": {"Vzz_1e21_V_per_m2": 2.77, "asymmetry": 0.24}, "C12": {"Vzz_1e21_V_per_m2": -3.94, "asymmetry": 0.98}, "P": {"Vzz_1e21_V_per_m2": -8.9, "asymmetry": 0.37}, "O1": {"Vzz_1e21_V_per_m2": -1.14, "asymmetry": 0.69, "Vzz_axis": "towards a neighbouring C", "isotope": "17O", "quadrupole_coupling_size_MHz": 0.703, "highest_NQR_line_MHz": 0.196}, "O2": {"Vzz_1e21_V_per_m2": -1.09, "asymmetry": 0.2, "Vzz_axis": "towards a neighbouring C", "isotope": "17O", "quadrupole_coupling_size_MHz": 0.674, "highest_NQR_line_MHz": 0.201}, "O3": {"Vzz_1e21_V_per_m2": -1.78, "asymmetry": 0.19, "Vzz_axis": "towards a neighbouring C", "isotope": "17O", "quadrupole_coupling_size_MHz": 1.1, "highest_NQR_line_MHz": 0.328}, "O4": {"Vzz_1e21_V_per_m2": -1.76, "asymmetry": 0.17, "Vzz_axis": "towards a neighbouring C", "isotope": "17O", "quadrupole_coupling_size_MHz": 1.09, "highest_NQR_line_MHz": 0.324}, "O5": {"Vzz_1e21_V_per_m2": -1.71, "asymmetry": 0.32, "Vzz_axis": "towards a neighbouring C", "isotope": "17O", "quadrupole_coupling_size_MHz": 1.06, "highest_NQR_line_MHz": 0.311}, "F1": {"Vzz_1e21_V_per_m2": 27.7, "asymmetry": 0.06}, "F2": {"Vzz_1e21_V_per_m2": 27.8, "asymmetry": 0.05}}}, "structure": {"cell": {"a": 8.149, "b": 8.887, "c": 10.06, "alpha": 114.55, "beta": 102.04, "gamma": 90.62}, "sites": [["Cr", "2i", 0.1914, 0.1841, 0.3571], ["H", "2i", 0.1321, 0.3885, 0.0819], ["H", "2i", 0.1994, 0.6453, 0.315], ["H", "2i", 0.2225, 0.3714, 0.8571], ["H", "2i", 0.3833, 0.6167, 0.8676], ["H", "2i", 0.4488, 0.8756, 0.0974], ["C", "2i", 0.0355, 0.0126, 0.1999], ["C", "2i", 0.0551, 0.3405, 0.3312], ["C", "2i", 0.0728, 0.1782, 0.4962], ["C", "2i", 0.2032, 0.4947, 0.0863], ["C", "2i", 0.241, 0.6403, 0.2185], ["C", "2i", 0.2533, 0.4855, 0.9598], ["C", "2i", 0.3176, 0.1882, 0.2203], ["C", "2i", 0.3294, 0.7791, 0.2239], ["C", "2i", 0.3406, 0.3598, 0.517], ["C", "2i", 0.3424, 0.6231, 0.9651], ["C", "2i", 0.3799, 0.7698, 0.0959], ["C", "2i", 0.4022, 0.9558, 0.564], ["P", "2i", 0.3586, 0.9822, 0.3807], ["O", "2i", -0.0018, 0.1796, 0.5816], ["O", "2i", 0.0312, 0.5619, 0.6803], ["O", "2i", 0.061, 0.09, 0.8955], ["O", "2i", 0.3959, 0.1861, 0.1375], ["O", "2i", 0.4248, 0.4712, 0.6149], ["F", "2i", 0.3178, 0.0593, 0.6621], ["F", "2i", 0.363, 0.8013, 0.5515]], "relaxed_in": "r²SCAN+rVV10", "starting_structure": "a measured one from the Crystallography Open Database"}, "ground_state": {"method": "r²SCAN+rVV10", "program": "dft", "energy_above_hull_meV_per_atom": 521, "magnetic_order": "none"}, "notes_on_the_results": {"notes": ["By Löwdin's projections, O3's p orbital along the axis of Vzz holds 1.58 electrons, and the two across it 1.49 each on average; O4's p orbital along the axis of Vzz holds 1.58 electrons, and the two across it 1.48 each on average; O5's p orbital along the axis of Vzz holds 1.57 electrons, and the two across it 1.49 each on average. These counts move charge from anions to cations, so they compare only between sites with like neighbours, and to about 0.03 electron. In our tests an imbalance of under 0.2 electron followed the gradient poorly.", "Where the asymmetry is near 1, Vzz's sign and axis say little.", "The remaining notes are on the crystal's structure and ground state.", "Its volume ends 5% smaller than in the measured structure from which it began. The calculation leaves out thermal and zero-point expansion."]}, "run_times": {"this_property": ["r²SCAN+rVV10 single point with electric field gradients (52 atoms, 80 k-points): 47 s on 16 vCPUs (Intel Xeon).", "r²SCAN+rVV10 single point (52 atoms, 80 k-points): 73 s on 16 vCPUs (Intel Xeon).", "Together these used 32 vCPU-minutes."]}}